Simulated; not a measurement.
{"formula": "Cs8Au4Br3Cl", "space_group": "R-3m", "property": "Mössbauer parameters", "of": {"nucleus": "197Au"}, "method": {"name": "r²SCAN+rVV10", "program": "dft", "known_error": "Those of linear gold(I) were 11 to 38% too small, and those of square-planar gold(III) up to 1.9 mm/s off, most of all where the measured one is near zero."}, "notes": ["Spin–orbit coupling is left out, which can move the gradients at and beside Au. In our tests it moved some heavy elements' by next to nothing, and Bi's in Bi₂Se₃ by over half.", "Where the asymmetry is near 1, the signs and Vzz's axis say little.", "The line was fitted to shifts from −1.47 to +2.45 mm/s, so one outside that range may be further off.", "The remaining notes are on the crystal's structure and ground state.", "In our tests on compounds of Rh, Ir, Pd, Pt or Au with oxygen or a halogen, the gap in r²SCAN+rVV10 was typically 30 to 50% narrower than HSE06's, which may itself be too wide."], "structure": {"cell": {"a": 10.064, "c": 25.001}, "sites": [["Cs", "6c", 0, 0, 0.2504], ["Cs", "18h", 0.1635, 0.8365, 0.5821], ["Au", "3a", 0, 0, 0], ["Au", "9e", 0.5, 0, 0], ["Br", "9d", 0.5, 0, 0.5], ["Cl", "3b", 0, 0, 0.5]], "relaxed_in": "r²SCAN+rVV10", "starting_structure": "a calculated one from the Alexandria database"}, "values": {"sites": {"Au1": {"isomer_shift_mm_per_s": null, "quadrupole_splitting_mm_per_s": 0.03, "Vzz_1e21_V_per_m2": 0.29, "asymmetry": 0, "Vzz_axis": "along c"}, "Au2": {"isomer_shift_mm_per_s": null, "quadrupole_splitting_mm_per_s": 0.08, "Vzz_1e21_V_per_m2": 0.67, "asymmetry": 0.87, "Vzz_axis": "at 46° to its shortest bond (to Cs)"}}}, "ground_state": {"method": "r²SCAN+rVV10", "program": "dft", "energy_above_hull_meV_per_atom": 79, "magnetic_order": "none"}, "notes_on_the_results": {"notes": ["The parameters are for atoms at rest. Velocities are for the γ ray of 77.3 keV. The splitting has the sign of eQVzz, for the ground level's tabulated quadrupole moment Q of +547 mb (Stone, IAEA, INDC(NDS)-0833, 2021). A site's number counts its element's sites in the structure's order.", "At Au1 the isomer shift comes out as +8.52 mm/s.", "At Au2 the isomer shift comes out as +8.86 mm/s.", "By Löwdin's projections in the DFT code, Au1's d orbitals hold 9.84 electrons, and dxy + dx²−y² − (dxz + dyz)/2 − dz² is 0.00, with z along the axis of Vzz; Au2's d orbitals hold 9.83 electrons, and dxy + dx²−y² − (dxz + dyz)/2 − dz² is 0.00, with z along the axis of Vzz. These counts move charge from anions to cations, so they compare only between sites with like neighbours, and to about 0.03 electron. A positive imbalance makes Vzz more positive, but uneven p orbitals, which aren't counted, often outweigh it.", "The isomer shift is against a source in Pt, from the density at the nucleus by a straight line that is fitted to the measured shifts of 12 sites. It misses those by nearly a fifth of their range, so the shift isn't given as a value."]}, "run_times": {"this_property": ["r²SCAN+rVV10 single point with electric field gradients (16 atoms, 4×4×4 k-mesh): 39 s on 4 vCPUs (Intel Xeon).", "r²SCAN+rVV10 single point (16 atoms, 4×4×4 k-mesh): 23 s on 16 vCPUs (Intel Xeon).", "Together these used 8.7 vCPU-minutes."]}}